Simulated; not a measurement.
{"formula": "FrMnGaF6", "space_group": "Imma", "property": "band gap", "method": {"name": "HSE06, without phonons or spin–orbit coupling, but for the values that name the coupling", "program": "dft"}, "notes": ["Excitations within a partly filled d shell can absorb light far below this gap.", "That is with the moments along c, and is only an estimate, since a magnet's band edges may be other states in the two methods.", "Coordinates of k are in the reciprocal axes of the conventional cell.", "The remaining notes are on the crystal's structure and ground state.", "Nearly all the compounds of Fr from which the hull is built are copies of like elements' compounds, so a missing competing phase is likelier than usual.", "r²SCAN+U can choose the wrong magnetic order, or give one to a crystal that really has none."], "structure": {"cell": {"a": 7.429, "b": 7.517, "c": 10.513}, "sites": [["Fr", "4e", 0, 0.25, 0.6205], ["Mn", "4a", 0, 0, 0], ["Ga", "4c", 0.25, 0.25, 0.25], ["F", "4e", 0, 0.25, 0.2982], ["F", "4e", 0, 0.25, 0.9173], ["F", "16j", 0.2112, 0.0726, 0.1278]], "relaxed_in": "r²SCAN+U (U = 1.7 eV on Mn)", "starting_structure": "a guess, made by putting other elements into another crystal's structure, with its cell estimated from like compounds, by learned potentials and a fit to DFT's volumes"}, "values": {"band_gap_eV": 4.46, "gap_type": "indirect", "valence_top_at": "zone-boundary point k = (0.5, 0.5, 0)", "conduction_bottom_at": "Γ", "least_direct_gap_eV": 4.51, "least_direct_gap_at": "Γ", "band_gap_with_spin_orbit_eV": 4.46, "sizes_of_the_largest_moments_within_atomic_spheres_μB": {"Mn": 4.23}}, "ground_state": {"method": "r²SCAN+U", "program": "dft", "energy_above_hull_meV_per_atom": 0, "band_gap_eV": 3.41, "band_gap_with_spin_orbit_eV": 3.41, "magnetic_order": "antiferromagnetic"}, "notes_on_the_results": {"notes": ["Spin–orbit coupling doesn't change the gap in r²SCAN+U on this structure, and so is taken not to change HSE06's."], "on_the_method": {"known_error": "We have no test on such salts of divalent manganese, and in our tests on ten ionic halides without moments, to which it gave 4 to 6 eV, HSE06 was 1.1 to 2.6 eV narrower than the measured band gap."}}, "run_times": {"this_property": ["HSE06 single point with band energies (18 atoms, 16 k-points, bands at 3 k-points, spin-polarised): 31 s on 32 vCPUs (Intel Xeon)."]}}